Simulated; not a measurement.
{"property": "core-level binding energies and their shifts (XPS)", "surface": "α-cristobalite SiO₂(101) with 4.9 single silanols per nm²", "species": "What this step leaves on the surface.", "step": "Hydrogen abstraction by a radical, on α-cristobalite SiO₂(101) with 4.9 single silanols per nm²: first ZnMe₂ binds at O–H and loses Me as CH₄; and in this step the radical H takes a hydrogen from the grafted group's Me", "equation": "O–ZnMe* + H → O–Zn(CH₂)* + H₂", "notation": "A star marks what is bound to the surface. The atoms before a grafted atom count the surface's hydrogens that its ligands have taken, and it may be bonded to more. Me is methyl.", "molecules": ["ZnMe₂, dimethylzinc", "H, hydrogen atom"], "structure_from": "r²SCAN+rVV10 in our DFT code relaxed it, after a search with a learned potential. In that functional the step's energy is -0.16 eV, where a negative one is downhill. That doesn't show that the step occurs, and the product may have lower forms.", "series": ["Core levels after a step on α-cristobalite SiO₂(101) with 4.9 single silanols per nm²: first ZnL₂ binds at O–H and loses L as HL; and in this step the radical H takes a hydrogen from the grafted group's L, changing the ligand L", "Core levels after a step on α-cristobalite SiO₂(101) with 4.9 single silanols per nm²: first ZnMe₂ binds at O–H and loses Me as CH₄; and in this step the radical R takes a hydrogen from the grafted group's Me, changing the radical R"], "slab": "The slab was cut from the bulk crystal, with two sheets of tetrahedra. Its lowest layers are held at the bulk's places, and their cut bonds are capped with H. Its top was annealed with the learned potential PET-MAD-S 1.6, and r²SCAN+rVV10 then chose among several forms. Here its cell has 64 O, 32 Si, 17 H, Zn and C in all, on 1.63 nm², which makes 0.61 of the added species per nm².", "definition": "A binding energy is the energy that takes one electron out of that atom's core shell, with the other electrons relaxed and the nuclei held, as in the main line of an X-ray photoelectron spectrum (XPS). It counts from the clean face's vacuum level, with the substrate's own lines held where they are on the clean face, as spectra are aligned in practice. A measured spectrum counts from the sample's Fermi level, and so lies several eV lower, so it's the distances between the lines here, the substrate's included, that compare with one. A shift is this line less the other, so that a positive one is a higher binding energy. Its initial-state part is the change in the depth of the shell's Kohn–Sham level without a hole, and its final-state part is the rest, which is negative where the hole is better screened. Satellites, multiplets and vibrations are left out.", "method": "Plane-wave PAW DFT in VASP 6.6.1, in r²SCAN, HSE06 and PBEsol, all on that one structure, with a cutoff of 450 eV, real-space projectors, Gaussian smearing of 0.05 eV, the Γ point, and the Coulomb kernel cut off across the vacuum. The PAW files are O, Si_GW, H, Zn and C. Each energy is the difference of two self-consistent total energies, with and without the hole (ΔSCF). The hole is spherical and has no spin, and the rest of the core is frozen. The runs are spin-polarised, with the total moment held at 1 μB. The electron leaves the slab. Our own classical correction turns the thin slab, with a hole in every cell, into a thick solid with one hole. It treats the hole as a charge in a layered dielectric (after Komsa and Pasquarello, Phys. Rev. Lett. 110, 095505, 2013), whose permittivity is the slab's own answer to a field in r²SCAN. With a hole the bands' fillings are held, with few or no empty bands, so VASP's warnings of too few bands and of their order are expected. The energy is minimised until a step gains under 3 meV, or for at most 21 steps (twice, if those still gain over 30), in PBEsol from the ground state's orbitals, and then in each other functional from the last one's. That aims at the state which grows out of the ground state, though where the hole pulls an empty level down, electrons can drift into it. Charges are Bader's, from critic2, and count the hole's own. They're only a rough guide to a shift, since a hole makes its atom's basin swell, and the border between two atoms of one element moves easily. So a species' gain of Bader electrons overstates what the hole draws from the slab, most of all where its atom is bonded to the surface. A bond here is a distance within about 0.4 Å of the sum of two covalent radii.", "scale": "The calculation gives only differences, so each functional is made to match one measured line of each element, which no shift depends on: Zn 2p3/2 at 1021.8 eV from the Fermi level in zinc (as given by the X-Ray Data Booklet), with HSE06 made to match r²SCAN on ZnMe2 gas instead; C 1s at 290.84 eV in CH4 gas (as given by Wang and Chong, 2025); O 1s at 539.9 eV in H2O gas (as given by Ozaki et al., 2016); Si 2p3/2 at 107.1 eV in SiH4 gas (our estimate from the 107.3 eV that Ozaki et al., 2016 give for Si 2p, which we take for the doublet's centre). ", "known_errors": "Our lab check was on OH, water and small molecules on oxides, half of them on TiO₂. r²SCAN missed 14 measured shifts between two lines of one element in one sample by 0.30 eV on average, or 11% of their mean size (HSE06 by 0.31 eV and PBEsol by 0.29 eV), and by 1.1 at most, and had the right sign in 14 of the 14 of 0.2 eV or more. It missed 4 distances between lines of unlike elements by 0.34 eV on average, or 0.16% (HSE06 by 0.26 eV and PBEsol by 0.53 eV), and by 0.5 at most. That met our own marks. It had no case like this one, with such a species on this sort of substrate, so these values' errors may be larger. The scale of Zn is set in a metallic crystal, and carries over to other materials less well. On such scales r²SCAN's binding energies of gases were off from measurements by -0.1 to +0.1 eV for Sn, -1.2 to -0.3 eV for Ti, -1.1 to -0.3 eV for Cr, +0.3 to +0.4 eV for Fe and +0.2 to +0.9 eV for Co (at most 0.3%), and no other element was tested. A distance between such a line and another element's has that error too, and shifts between like compounds should be surer. On the molecules by which we chose the PAW files, r²SCAN's shifts differed on average from those of all-electron PySCF, whose whole core relaxes, by 0.14 eV for Zn (6%; 3 molecules; 0.29 eV in the final-state part alone), 0.05 eV for C (1%; 10 molecules; 0.03 eV in the final-state part alone), 0.03 eV for O (2%; 8 molecules; 0.05 eV in the final-state part alone) and 0.18 eV for Si (7%; 6 molecules; 0.11 eV in the final-state part alone). In tests on a few insulators and semiconductors, a line moved by 0.03 eV on average and 0.16 at most with the holes twice as far apart, at the same coverage (21 holes, in PBEsol); by 0.03 eV on average and 0.10 at most with a thicker slab (9 holes, in PBEsol); by 0.01 eV on average and 0.08 at most with a finer k-mesh (15 holes, in PBEsol); by 0.03 eV on average and 0.13 at most with a cutoff of 600 eV and exact projectors (9 holes, in r²SCAN). Between our thin slabs of one compound, the distance of the substrate's own lines from each other varies by up to about 0.4 eV (0.7 in SrTiO₃). No shift of a surface species from a free molecule was checked against measurements, and such a one also has the error of the face's vacuum level. The lines are for this coverage, and include the field of the species in the other cells. In three PBEsol tests outside metals, a quarter of the coverage moved a line by 0.14 to 0.37 eV, or 14 to 27% of the species' change to the vacuum level. A line also depends on its structure: bonds 0.02 Å shorter moved one molecule's Hf 4f by 0.22 eV.", "substrate": {"about": "Its own lines are of a hole on one atom near the clean slab's middle, which is only 4 Å under its outermost atoms, moved by their initial-state shifts to the mean of that element's atoms there.", "binding_energy_eV": {"Si 2p3/2": {"r²SCAN": 108.64, "HSE06": 108.69, "PBEsol": 108.4}, "O 1s": {"r²SCAN": 537.97, "HSE06": 537.95, "PBEsol": 537.94}}, "electronic_permittivity_in_the_slab's_middle_in_r²SCAN": 2.2, "change_of_the_vacuum_level_from_the_clean_face's_in_r²SCAN_eV": -0.16}, "lines": [{"line": "Zn 2p3/2", "atom": "Zn1", "which_is": "Zn in CH2Zn, bonded to C, and to O of the surface", "atoms_like_it_with_itself": 1, "bond_lengths_ang": {"C": [1.87], "surface O": [1.82]}, "height_over_the_clean_face's_outermost_heavy_atom_ang": 0.9, "binding_energy_eV": {"r²SCAN": 1028.5, "HSE06": 1028.55, "PBEsol": 1028.43}, "shifts": [{"from": "free ZnMe2's Zn bonded to 2 C", "eV": {"r²SCAN": -0.18, "HSE06": -0.13, "PBEsol": -0.23}, "initial-state_part_in_r²SCAN_eV": 0.38, "final-state_part_in_r²SCAN_eV": -0.56}], "in_r²SCAN": {"bader_charge_without_and_with_the_hole_e": [1.06, 1.66], "species'_gain_of_bader_electrons_with_the_hole": 0.21, "correction_for_the_hole's_images_already_included_eV": 2.17}}, {"line": "C 1s", "atom": "C2", "which_is": "C in CH2Zn, bonded to 2 H and Zn", "atoms_like_it_with_itself": 1, "bond_lengths_ang": {"H": [1.09, 1.09], "Zn": [1.87]}, "height_over_the_clean_face's_outermost_heavy_atom_ang": 2.4, "doubt": "Its energy was slow to settle, probably as electrons drifted into a level that the hole pulls down. So every functional's value may include some or all of that transfer, and a measured line may be split, or lie higher. The atom has a moment, so its measured line is split by the hole's spin, and this is only about the mean of those parts.", "binding_energy_eV": {"r²SCAN": 290.1, "HSE06": 290.17, "PBEsol": 290.21}, "shifts": [{"from": "free ZnMe2's C bonded to 3 H and Zn", "eV": {"r²SCAN": 0.54, "HSE06": 0.62, "PBEsol": 0.52}, "initial-state_part_in_r²SCAN_eV": 1.08, "final-state_part_in_r²SCAN_eV": -0.54}], "in_r²SCAN": {"bader_charge_without_and_with_the_hole_e": [-0.47, -0.89], "species'_gain_of_bader_electrons_with_the_hole": 0.25, "moment_without_and_with_the_hole_muB": [0.46, 0.59], "correction_for_the_hole's_images_already_included_eV": 2.25}}, {"line": "O 1s", "atom": "O3", "which_is": "surface O bonded to Si, and to Zn of the species", "atoms_like_it_with_itself": 1, "bond_lengths_ang": {"Si": [1.6], "species Zn": [1.82]}, "height_over_the_clean_face's_outermost_heavy_atom_ang": -0.3, "binding_energy_eV": {"r²SCAN": 536.73, "HSE06": 536.69, "PBEsol": 536.84}, "shifts": [{"from": "the substrate's own line", "eV": {"r²SCAN": -1.24, "HSE06": -1.26, "PBEsol": -1.11}, "initial-state_part_in_r²SCAN_eV": -0.78, "final-state_part_in_r²SCAN_eV": -0.46}], "in_r²SCAN": {"bader_charge_without_and_with_the_hole_e": [-1.47, -0.83], "correction_for_the_hole's_images_already_included_eV": 2.03}}], "agreement_of_the_functionals": {"shifts_whose_sign_they_agree_on": 3, "shifts_whose_sign_they_disagree_on": 0, "their_mean_span": "0.12 eV, or 18% of the shifts' mean size"}, "clean_face's_top_atoms'_binding_energies_in_r²SCAN_eV": ["O bonded to H and Si, 0.3 Å deep: 538.52", "O bonded to 2 Si, 1.3 Å deep: 538.13", "O bonded to 2 Si, 1.9 Å deep: 538.04", "O bonded to 2 Si, 2.9 Å deep: 537.98"], "structure": {"about": "In Å, with z along the outward normal. The atoms with lines are numbered, and the rest of the species and the slab's nearest atoms follow.", "cell_ang": [[12.857, 0.0, 0.0], [-2.052, 12.692, 0.0], [0.0, 0.0, 22.0]], "atoms": ["Zn1 0.00 0.00 0.00", "C2 0.74 -0.84 1.50", "O3 -1.17 0.67 -1.22", "H 0.88 -0.35 2.46", "H 1.04 -1.88 1.48", "Si -1.46 -0.04 -2.62", "H -1.45 2.97 -0.87", "O 1.99 0.95 -0.82", "O -0.94 0.96 -3.81", "O -0.64 -1.45 -2.72", "O -3.00 -0.46 -2.91", "H 2.68 0.46 -0.36", "O 2.40 -2.62 -1.14", "O 0.99 2.42 -2.65", "Si -0.17 2.38 -3.78", "O -1.73 3.89 -0.91", "H 3.30 -2.59 -0.79"]}, "run_times": ["the ground state of a slab in VASP, in PBEsol and then r²SCAN and then HSE06, with its answer to a field (115 atoms): 2,928 s on 16 vCPUs (AMD EPYC).", "a core hole of a slab in VASP, in PBEsol and then r²SCAN and then HSE06, 3 runs (115 atoms): 1,306 to 2,466 s each on 16 vCPUs (AMD EPYC)."]}